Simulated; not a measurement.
{"formula": "YWFe11", "space_group": "Imm2", "property": "Bader charges", "method": {"name": "r²SCAN, with Bader's analysis of the density", "program": "our DFT code", "known_error": "In our tests on over 100 crystals, our DFT code's and VASP's mean charges of an element differed by 0.01 e in the median, and by about 0.3 e at most, in perchlorates, where our DFT code's match a calculation with all the electrons."}, "notes": ["Sites are numbered by element in the order of the structure's list, and are given only where an element's atoms differ by 0.05 e or more.", "A Bader charge is not an oxidation state: in a salt it's usually smaller, and in an alloy it also counts how the atoms share the space.", "Our own script averages the atoms' charges, and gives any maximum of the density on a bond between two like atoms of a non-metal or metalloid to those atoms.", "Electrons between the atoms, as in an electride, count as an atom's unless the density has a maximum there.", "The values leave out spin–orbit coupling.", "The remaining notes are on the crystal's structure and ground state.", "r²SCAN puts the magnetic metals Cr, Fe and Co too low in energy beside many of their compounds, so one that has been made can seem unstable, most of all where that element is among its competing phases.", "The magnetic orders were compared without spin–orbit coupling, which is strong on W, and can change which is lowest.", "r²SCAN can give a metal moments that are too large, or that the real one lacks, and can choose the wrong order."], "values": {"mean_charges_e": {"Y": 1.67, "W": 0.16, "Fe": -0.17}, "charges_of_unlike_sites_e": {"Fe1": -0.05, "Fe2": -0.2, "Fe3": -0.27, "Fe4": -0.18, "Fe5": 0.08, "Fe6": -0.28}, "mean_basin_volumes_Å3": {"Y": 14.2, "W": 16.9, "Fe": 13.0}}, "structure": {"cell": {"a": 4.785, "b": 8.466, "c": 8.568}, "sites": [["Y", "2a", 0, 0, 0], ["W", "2a", 0, 0, 0.3712], ["Fe", "2a", 0, 0, 0.6499], ["Fe", "2b", 0, 0.5, 0.2752], ["Fe", "2b", 0, 0.5, 0.7365], ["Fe", "4d", 0, 0.2864, 0.5093], ["Fe", "4d", 0, 0.3565, 0.0088], ["Fe", "8e", 0.249, 0.2492, 0.7563]], "relaxed_in": "r²SCAN", "starting_structure": "a guess, made by putting other elements into another crystal's structure, and relaxing or resizing it with learned potentials"}, "ground_state": {"method": "r²SCAN", "program": "our DFT code", "energy_above_hull_meV_per_atom": 61, "magnetic_order": "ferrimagnetic"}, "run_times": {"this_property": ["Our DFT code, r²SCAN single point with Bader charges (13 atoms, 540 k-points, spin-polarised): 1.8 min on 16 vCPUs (AMD EPYC)."]}}